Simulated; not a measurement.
{"formula": "Ti2VO6", "space_group": "P4_2/mnm", "property": "band gap and magnetic moments under pressure", "method": {"name": "r²SCAN+U (U = 1.4 eV on Ti and 1 eV on V), from cells of slightly less and more volume with the shape and atoms relaxed, at 0 K", "program": "dft", "known_error": "In our tests of r²SCAN on nine mostly stiff crystals without moments, the gap's dE/d ln V was on average 1.0 eV from the measured one and its dE/dP 7 meV per GPa, though a soft crystal's error per GPa can be many times that, and those tests say nothing of a magnet's slopes."}, "notes": ["The remaining notes are on the crystal's structure and ground state.", "r²SCAN+U can choose the wrong magnetic order, or give one to a crystal that really has none.", "A U can give moments to a compound with one d electron that really has none, as it does the metal SrVO₃, and VO₂, whose ions really pair."], "caution": "Some of these results are doubtful; see the notes after them.", "values": {"gap_slope_with_pressure_meV_per_GPa": null, "gap_slope_with_log_volume_eV": null, "least_direct_gap_slope_with_log_volume_eV": null, "log_moment_slope_with_log_volume": null, "hydrostatic_bulk_modulus_GPa": null}, "structure": {"cell": {"a": 4.549, "c": 8.904}, "sites": [["Ti", "4e", 0, 0, 0.3308], ["V", "2a", 0, 0, 0], ["O", "4f", 0.2968, 0.2968, 0], ["O", "8j", 0.3043, 0.3043, 0.3332]], "relaxed_in": "r²SCAN+U (U = 1.4 eV on Ti and 1 eV on V)", "starting_structure": "a calculated one from the Alexandria database"}, "ground_state": {"method": "r²SCAN+U", "program": "dft", "energy_above_hull_meV_per_atom": 21, "band_gap_eV": 1.29, "magnetic_order": "antiferromagnetic"}, "notes_on_the_results": {"notes": ["The atoms move on by up to 0.12 Å once they are relaxed more tightly, even with no strain, so the numbers that follow may be far off, and don't count as results. With 2% less and more volume (steps of 0.02 in ln V), and the shape and atoms relaxed, in the same magnetic order, the pressure changes by +4.34 and −3.69 GPa, which is a bulk modulus of 201 GPa. Each 1% of volume changes a by 0.41% and c by 0.19%. With no strain, the r²SCAN+U gap comes out at 1.44 eV when the crystal is relaxed again, and not 1.29, so no slope is given. From the squeezed cell to the stretched one, the conduction bands begin 1.387, 1.436 and 1.479 eV above the top of the valence bands. The integral of the spin density's size, which is 0.14 μB per atom, changes by −1.13% when squeezed and by +1.10% when stretched, so d ln m/d ln V is 0.56.", "A small strain leads to a lower energy, so the structure may be unstable, and these results are for it with its symmetry kept."]}, "run_times": {"this_property": ["r²SCAN+U relaxation in a fixed cell, 6 runs (36 atoms, 108 k-points, spin-polarised): from 2.2 min (4 steps) to 6.9 min (10 steps) on 16 vCPUs (AMD EPYC), summing to 28 min.", "r²SCAN+U single point with band energies, 3 runs (36 atoms, 108 k-points, bands at 42 k-points, spin-polarised): 44 to 59 s each on 16 vCPUs (AMD EPYC), summing to 2.6 min.", "Together these used 8.1 vCPU-hours."]}}